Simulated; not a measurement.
{"formula": "YZnF5", "space_group": "C2/c", "property": "effective masses", "method": {"name": "r²SCAN without spin–orbit coupling or phonons, as the bare bands' conductivity masses, averaged over each edge's carriers at 300 K", "program": "The DFT code and BoltzTraP2 26.3.1", "known_error": "In our tests against HSE06 with spin–orbit coupling, r²SCAN's mean masses were 8% off for the electrons of 12 semiconductors and 13% off for the holes of nine, which were mostly too light."}, "notes": ["A carrier's mass is the harmonic mean over directions.", "The distance to the next band is the least at one k-point, among the states within 0.1 eV of the edge.", "Values are capped at 50 mₑ. A heavier mass is only rough, and the interpolation's noise can make it far too light.", "Coordinates of k are in the reciprocal axes of the conventional cell.", "The remaining notes are on the crystal's structure and ground state.", "The gap of a halide in r²SCAN is typically 25 to 35% too narrow, by our tests."], "structure": {"cell": {"a": 8.953, "b": 6.641, "c": 7.505, "beta": 114.47}, "sites": [["Y", "4e", 0, 0.4451, 0.25], ["Zn", "4a", 0, 0, 0], ["F", "4e", 0, 0.1073, 0.25], ["F", "8f", 0.0108, 0.3134, 0.9648], ["F", "8f", 0.2391, 0.0275, 0.6247]], "relaxed_in": "r²SCAN", "starting_structure": "a calculated one from the Alexandria database"}, "values": {"electron_mass_mₑ": 0.59, "electron_masses_by_direction_mₑ": {"normal to the bc plane": 0.57, "along c": 0.6, "along b": 0.6}, "electron_density_of_states_mass_mₑ": 0.59, "effective_density_of_conduction_states_at_300_K_per_cm3": 1.1e+19, "conduction_bottom_at": "Γ", "distance_to_the_next_conduction_band_eV": 1.75, "hole_mass_mₑ": 1.7, "hole_masses_by_direction_mₑ": {"normal to the bc plane": 0.88, "along c": 1.6, "along b": "over 50"}, "hole_density_of_states_mass_mₑ": 5.3, "effective_density_of_valence_states_at_300_K_per_cm3": 3e+20, "valence_top_at": "zone-boundary point k = (1, 0, 0)", "distance_to_the_next_valence_band_eV": 0.49}, "ground_state": {"method": "r²SCAN", "program": "dft", "energy_above_hull_meV_per_atom": 65, "magnetic_order": "none"}, "notes_on_the_results": {"notes": ["The valence band comes within 0.02 eV of its top at Γ too.", "Holes, whose edge lies at the zone-boundary point k = (1, 0, 0): 0.88 mₑ normal to the bc plane, 1.65 along c and 480 along b, with a harmonic mean of 1.73. Their band comes within 0.02 eV of that edge at Γ, where the gap counts as direct. Their density-of-states mass, with all bands and valleys, is 5.28 mₑ. At the edge's own wavevector, the next band lies 0.95 eV lower. Among the states within 0.1 eV of the edge, that vertical distance falls to about 0.49 eV."]}, "run_times": {"this_property": ["r²SCAN single point with band energies, 5 runs (14 atoms, 48 k-points): from 7 s (bands at 86 k-points) to 17 s (bands at 320 k-points) on 16 vCPUs (AMD EPYC), summing to 59 s.", "BoltzTraP2, band interpolation and Boltzmann transport (14 atoms, 3 bands, 610 irreducible k-points): 9 s on 4 vCPUs (AMD EPYC).", "Together these used 16 vCPU-minutes."]}}